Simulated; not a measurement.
{"formula": "CsVBr3", "space_group": "P6_3/mmc", "property": "altermagnetism and spin splitting", "method": {"name": "r²SCAN+U+rVV10 (U = 1 eV on V)", "program": "dft", "known_error": "Its classing of a given order agreed with a second analysis for all 137 antiferromagnets in our tests, so it is as sure as the calculated order and structure."}, "notes": ["These values belong to the calculated collinear order, which may well not be the real one, and another order would have others.", "The remaining notes are on the crystal's structure and ground state.", "In our tests on five chlorides and bromides, the gap in r²SCAN with a U was up to 1.5 eV too narrow.", "r²SCAN+U+rVV10 can choose the wrong magnetic order, or give one to a crystal that really has none."], "structure": {"cell": {"a": 7.534, "c": 6.305}, "sites": [["Cs", "2c", "1/3", "2/3", 0.25], ["V", "2a", 0, 0, 0], ["Br", "6h", 0.8374, 0.6748, 0.25]], "relaxed_in": "r²SCAN+U+rVV10 (U = 1 eV on V)", "starting_structure": "a measured one from the Crystallography Open Database"}, "values": {"is_altermagnet": false, "largest_spin_moment_within_a_sphere_μB": 2.54, "best_other_order_less_best_altermagnet_meV_per_magnetic_atom": -0.6}, "measured": ["Measured: ordered moment 1.8 μB (CsNiCl3 type, for V, extrapolated to 0 K, neutron diffraction).", "Measured: ordered moment 1.87 μB (for V, neutron diffraction)."], "ground_state": {"method": "r²SCAN+U+rVV10", "program": "dft", "energy_above_hull_meV_per_atom": 0, "magnetic_order": "antiferromagnetic"}, "notes_on_the_results": {"notes": ["In the calculated order, spins are opposed in all of the V–V pairs at 3.15 Å. The real crystal's pattern can be another.", "It isn't an altermagnet, since a translation takes one spin's atoms to the other's, which makes the two spins' bands the same at every k-point. Of the orders that were searched, the best altermagnet lies 0.6 meV per V higher. That compares the best order of each sort on the structure and k-points of the search's rougher runs, and so leaves out what each gains by relaxing. The two oppose about the same shares of the near pairs of spins, so a list of orders by those shares may show them as one."]}}